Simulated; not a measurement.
{"formula": "CuInO2", "space_group": "R-3m", "property": "electric field gradients and quadrupole couplings", "method": {"name": "r²SCAN", "program": "dft", "known_error": "In our tests on 74 crystals, 83 quadrupole couplings of various elements lay typically 10% from the measured ones, and within 25% four times in five, though small ones can be far off."}, "notes": ["The gradients are for atoms at rest. Vzz is the tensor's principal value of largest size. A coupling is the size of eQVzz/h, for the isotope's tabulated quadrupole moment Q (Stone, IAEA, INDC(NDS)-0833, 2021).", "Spin–orbit coupling is left out, which can move the gradients at and beside In. In our tests it moved some heavy elements' by next to nothing, and Bi's in Bi₂Se₃ by over half.", "The remaining notes are on the crystal's structure and ground state.", "r²SCAN binds monovalent Cu in oxides too weakly against divalent Cu and the metal, by about 0.1 eV for each Cu atom in our test against measurement. So it makes Cu₂O unstable against CuO and Cu, though the real one is stable.", "r²SCAN puts Cu's and Ag's filled d levels too high, so such a compound's gap is typically 0.8 to 1.5 eV too narrow, and can close."], "structure": {"cell": {"a": 3.307, "c": 17.317}, "sites": [["Cu", "3a", 0, 0, 0], ["In", "3b", 0, 0, 0.5], ["O", "6c", 0, 0, 0.1056]], "relaxed_in": "r²SCAN", "starting_structure": "a measured one from the Crystallography Open Database"}, "values": {"sites": {"Cu": {"Vzz_1e21_V_per_m2": -8.62, "asymmetry": 0.0, "Vzz_axis": "along c (towards a neighbouring O)", "isotope": "63Cu", "quadrupole_coupling_size_MHz": 45.9, "highest_NQR_line_MHz": 22.9}, "In": {"Vzz_1e21_V_per_m2": 7.78, "asymmetry": 0.0, "isotope": "115In", "quadrupole_coupling_size_MHz": 145, "highest_NQR_line_MHz": 24.2}, "O": {"Vzz_1e21_V_per_m2": 1.51, "asymmetry": 0.0, "isotope": "17O", "quadrupole_coupling_size_MHz": 0.936, "highest_NQR_line_MHz": 0.281}}}, "ground_state": {"method": "r²SCAN", "program": "dft", "energy_above_hull_meV_per_atom": 21, "magnetic_order": "none"}, "notes_on_the_results": {"notes": ["By Löwdin's projections, Cu's d orbitals hold 9.65 electrons, and dxy + dx²−y² − (dxz + dyz)/2 − dz² is +0.31, with z along the axis of Vzz. These counts move charge from anions to cations, so they compare only between sites with like neighbours, and to about 0.03 electron. A positive imbalance makes Vzz more positive, but uneven p orbitals, which aren't counted, often outweigh it."]}, "run_times": {"this_property": ["r²SCAN single point with electric field gradients (4 atoms, 864 k-points): 4 s on 4 vCPUs (AMD EPYC).", "r²SCAN single point (4 atoms, 864 k-points): 5 s on 4 vCPUs (AMD EPYC).", "Together these used 36 vCPU-seconds."]}}